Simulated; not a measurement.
{"series": "Interstitial F, in a stack of amorphous SiO₂ between Ru(0001) electrodes with 1.1 more O per nm², by its depth", "what_changes": "its depth", "about": "These values are gathered from the members' own records, and the series may have further members that aren't given here. A pair of members is compared in the methods that have both. The methods disagree on it if two put it in opposite orders, each by more than any stated margin, and it's otherwise too close to tell if one is within that margin. Signs are counted likewise. A percentage is null where the mean size is within the margin. Agreement between methods doesn't show that they're right.", "quantities": [{"quantity": "the formation energy at the electrode's Fermi level, with atoms from their elements, in eV", "methods_and_checks": ["Plane-wave PAW DFT, with waves that fade out about a cutoff of 510 eV and end at 561, a shifted 2×2×1 k-mesh and 0.2 eV of Gaussian smearing, extrapolated to none. The meta-GGA r²SCAN relaxed all the atoms, and so did the screened hybrid HSE06 for a defect that was put over 3.5 Å into the oxide. The other values, with the meta-GGA LAK's and the GGA PBEsol's, are single points on r²SCAN's structures. Each functional's last run had a search for lower electronic states, and a free spin unless a note says otherwise. A hybrid gives the oxide the widest gap of these, and is the least suited to the metal. Against 10 measured barriers for electrons, in stacks with stoichiometric interfaces, HSE06 was 1.34 eV off on average (42% of their size), mostly too low. That failed our check, as it did no better between like cases than predicting no change. Against 8 measured barriers for electrons, in stacks with oxidised interfaces, HSE06 was 0.80 eV off on average (25% of their size), mostly too low. That failed our check, as it did no better between like cases than predicting no change. A defect's shift of the barrier had the measured sign in 9 of 9 cases in HSE06, as a median over sites, though 7 of those medians were under 0.1 eV. No formation energy or size of a shift was checked. The members also differ in their sites' own bonding. The cell is neutral, so any charge on the defect comes from the electrodes, whose Fermi level sets it. Every value is for this cell's 10.5 × 10¹³ defects per cm², with no correction to a lone defect. Inside the oxide that density favours smaller charges, lowers a positive defect's levels and raises a negative one's. No value has vibrations or temperature."], "members": [{"member": "1.7 Å from the electrode's outer plane at interface 1", "note": "With a free spin HSE06 makes a false magnet of this electrode (0.32 μB on its average atom), so its values here have no spin.", "HSE06": -3.18, "LAK": -3.42, "r²SCAN": -3.37, "PBEsol": -3.18}, {"member": "8.2 Å from the electrode's outer plane at interface 1, in the amorphous SiO₂", "note": "Its charge state is −1 in HSE06. In r²SCAN O169 and O178 have moved in a chain, so in effect one O has left its site, 7.8 Å from the electrode's outer plane at interface 1, in the amorphous SiO₂, for a place 4.1 Å away and 5.8 Å from the electrode's outer plane at interface 1, in the amorphous SiO₂. So the values are of the defect together with that rearrangement. By a continuum model that is good to about a factor of two, with a charge of −1 its periodic copies raise the formation energy by roughly 0.4 eV, against a lone defect's between the same electrodes. With a free spin HSE06 makes a false magnet of this electrode (0.32 μB on its average atom), so its values here have no spin.", "HSE06": -2.35, "LAK": -3.1, "r²SCAN": -2.85}, {"member": "3.5 Å inside the electrode from interface 2", "note": "With a free spin HSE06 makes a false magnet of this electrode (0.32 μB on its average atom), so its values here have no spin.", "HSE06": 2.92, "LAK": 2.14, "r²SCAN": 2.49, "PBEsol": 2.8}], "agreement": {"margin": 0.05, "all methods": {"on_each_member's_sign": {"agree": 3, "disagree": 0}, "on_each_pair's_order": {"agree": 3, "disagree": 0}}, "LAK against HSE06": {"on_each_member's_sign": {"agree": 3, "disagree": 0}, "on_each_pair's_order": {"agree": 3, "disagree": 0}, "mean_difference": -0.59, "mean_absolute_difference_as_percent_of_the_mean_size": 20.9, "mean_absolute_difference_in_changes_between_members_as_percent_of_their_mean_size": 8.9}, "r²SCAN against HSE06": {"on_each_member's_sign": {"agree": 3, "disagree": 0}, "on_each_pair's_order": {"agree": 3, "disagree": 0}, "mean_difference": -0.373, "mean_absolute_difference_as_percent_of_the_mean_size": 13.3, "mean_absolute_difference_in_changes_between_members_as_percent_of_their_mean_size": 5.1}, "PBEsol against HSE06": {"on_each_member's_sign": {"agree": 2, "disagree": 0}, "on_each_pair's_order": {"agree": 1, "disagree": 0}, "mean_difference": -0.06, "mean_absolute_difference_as_percent_of_the_mean_size": 2.0, "mean_absolute_difference_in_changes_between_members_as_percent_of_their_mean_size": 2.0}}}, {"quantity": "the shift of the electron barrier at the nearer interface, in eV", "methods_and_checks": ["Plane-wave PAW DFT, with waves that fade out about a cutoff of 510 eV and end at 561, a shifted 2×2×1 k-mesh and 0.2 eV of Gaussian smearing, extrapolated to none. The meta-GGA r²SCAN relaxed all the atoms, and so did the screened hybrid HSE06 for a defect that was put over 3.5 Å into the oxide. The other values, with the meta-GGA LAK's and the GGA PBEsol's, are single points on r²SCAN's structures. Each functional's last run had a search for lower electronic states, and a free spin unless a note says otherwise. A hybrid gives the oxide the widest gap of these, and is the least suited to the metal. Against 10 measured barriers for electrons, in stacks with stoichiometric interfaces, HSE06 was 1.34 eV off on average (42% of their size), mostly too low. That failed our check, as it did no better between like cases than predicting no change. Against 8 measured barriers for electrons, in stacks with oxidised interfaces, HSE06 was 0.80 eV off on average (25% of their size), mostly too low. That failed our check, as it did no better between like cases than predicting no change. A defect's shift of the barrier had the measured sign in 9 of 9 cases in HSE06, as a median over sites, though 7 of those medians were under 0.1 eV. No formation energy or size of a shift was checked. The members also differ in their sites' own bonding. The cell is neutral, so any charge on the defect comes from the electrodes, whose Fermi level sets it. Every value is for this cell's 10.5 × 10¹³ defects per cm², with no correction to a lone defect. Inside the oxide that density favours smaller charges, lowers a positive defect's levels and raises a negative one's. No value has vibrations or temperature."], "members": [{"member": "1.7 Å from the electrode's outer plane at interface 1", "note": "With a free spin HSE06 makes a false magnet of this electrode (0.32 μB on its average atom), so its values here have no spin.", "HSE06": 0.14, "LAK": 0.13, "r²SCAN": 0.11, "PBEsol": 0.08}, {"member": "3.5 Å inside the electrode from interface 2", "note": "With a free spin HSE06 makes a false magnet of this electrode (0.32 μB on its average atom), so its values here have no spin.", "HSE06": -0.01, "LAK": -0.03, "r²SCAN": -0.03, "PBEsol": -0.03}], "agreement": {"margin": 0.02, "all methods": {"on_each_member's_sign": {"agree": 1, "disagree": 0, "too_close_to_tell": 1}, "on_each_pair's_order": {"agree": 1, "disagree": 0}}, "LAK against HSE06": {"on_each_member's_sign": {"agree": 1, "disagree": 0, "too_close_to_tell": 1}, "on_each_pair's_order": {"agree": 1, "disagree": 0}, "mean_difference": -0.015, "mean_absolute_difference_as_percent_of_the_mean_size": 20.0, "mean_absolute_difference_in_changes_between_members_as_percent_of_their_mean_size": 6.7}, "r²SCAN against HSE06": {"on_each_member's_sign": {"agree": 1, "disagree": 0, "too_close_to_tell": 1}, "on_each_pair's_order": {"agree": 1, "disagree": 0}, "mean_difference": -0.025, "mean_absolute_difference_as_percent_of_the_mean_size": 33.3, "mean_absolute_difference_in_changes_between_members_as_percent_of_their_mean_size": 6.7}, "PBEsol against HSE06": {"on_each_member's_sign": {"agree": 1, "disagree": 0, "too_close_to_tell": 1}, "on_each_pair's_order": {"agree": 1, "disagree": 0}, "mean_difference": -0.04, "mean_absolute_difference_as_percent_of_the_mean_size": 53.3, "mean_absolute_difference_in_changes_between_members_as_percent_of_their_mean_size": 26.7}}}]}